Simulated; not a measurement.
{"material": "amorphous SiO₂/largely crystalline HfO₂ with an oxide layer of 75% Zr and 25% Pr", "family": "dipole layers between amorphous silica and largely crystalline hafnia", "design": {"dopant": "Pr", "codopant": "Zr", "share": 75}, "added_cations_1e14_per_cm2": {"Pr": 1.81, "Zr": 5.44}, "method": "Learned potentials made this structure. NEP89 quenched the two films, and PET-MAD relaxed them, and then, with every mass set to 25 u, melted the middle of the stack at 5000 K, held it at 3200 K for 4.5 ps, cooled it to 1400 K in 9 ps and then to 100 K, and relaxed it. r²SCAN in our DFT code at 500 eV (PAW, Γ point, dipole correction) then relaxed it for up to 12 steps, towards 0.12 eV/Å. Atoms tagged 0 stayed where the potentials put them, and those tagged 2 moved as one body. The undoped stacks' and crystalline oxides' values were calculated beforehand in our DFT code, with the same PAW files. A threshold shift is the vacuum step of a blank, which is the same stack with a layer of HfO₂, less this stack's. The learned potential is poor for open 4f shells, so it melted La in place of Pr, and only the DFT relaxation tells the two apart. There Pr is trivalent, with its 4f electrons held in the core, so their levels are left out of the gap.", "check_against_measurements": "This method missed its check: for six elements, differences between mean shifts were 0.32 V off, where 0.25 was allowed and predicting no change gives 0.44. That supports a large change's direction, and not its size. The other quantities are unchecked. No measured shift was compared for Pr. No measured shift was compared for Zr.", "limits": "There is no silicon channel, gate metal or fixed charge, and the layer was put at the interface by hand. The potentials have no explicit long-range electrostatics. PET-MAD's energies favour large dipoles more than r²SCAN's do, so it probably exaggerates differences between layers. The slab's free faces can set its gap. The melt's height is fixed by an assumed volume for each oxide, which the added thickness mostly repeats.", "note": "This is one small glass. Its step scatters from glass to glass by 0.6 to 1.2 V, depending on the layer, so only the mean of many is a prediction. A state's shares are as our DFT code divides it among the atoms, and another division would give other shares.", "caution": "Some of these results are doubtful; see the notes after them.", "zero_of_the_shifts": "The blank only adds HfO₂ to HfO₂, which should shift nothing, yet its vacuum step lies 0.26 ± 0.05 V from that of the stack with no layer, for an unknown cause. So the zero of these shifts is unsure by about that much, and those from the blank were mostly more negative than the measured ones.", "threshold_shift_of_all_cells_V": {"mean": -0.261, "standard_error": 0.068, "cells": 128, "mean_from_the_stack_with_no_layer": 0.004}, "r2SCAN": {"vacuum_step_hafnia_less_silica_eV": -1.104, "slab_gap_eV": 4.186, "highest_filled_state_shares": {"O": 0.95, "Si": 0.0, "Hf": 0.05, "Zr": 0.0, "Pr": 0.0}, "lowest_empty_state_shares": {"O": 0.34, "Si": 0.02, "Hf": 0.01, "Zr": 0.54, "Pr": 0.09}, "threshold_shift_V": -0.173, "largest_force_left_eV_per_angstrom": 0.11, "dopants": {"Pr": {"effective_coordination_number": 5.49, "oxygen_bond_angstrom": 2.428, "share_of_its_oxygens_on_Si": 0.58, "share_of_its_oxygens_on_Hf": 0.42}, "Zr": {"effective_coordination_number": 4.85, "oxygen_bond_angstrom": 2.038, "share_of_its_oxygens_on_Si": 0.44, "share_of_its_oxygens_on_Hf": 0.52}}, "Si_O_Si_bridges": 39, "oxygens_on_one_Si": 18, "O_O_bonds": 0}, "structure_from_the_learned_potentials": {"cell_angstrom": [10.5, 10.5, 29.0], "elements": "O O O O O O Si O Si Si Si O O O O O Si Si Si O O O O O O Si Si Si O O O Si O O O O Si O O O O Si O O O O Si Si O O Si Si O O Si O O O O O Si Si Si Si O O O Si O O O Si O O Hf O O Hf Hf Hf O O O Hf O O O O Hf O O O Hf O O Hf O O O O Hf O Hf O O Hf O O O O O O Hf Hf Hf O Hf Hf O O O Hf Hf O Hf O O O Hf O Hf O O O O O O O O Hf Hf O O Hf O O Zr Zr O Zr O O O O O O Pr Zr O O Zr Zr O Pr O O O", "tags": "01000110010010111010110110011101111010000110111101110000110000011010101022221112112112212212212122211122122221112211111112221112121121212122221111111111111111111111111", "positions_angstrom": [[2.609, 7.785, 8.105], [7.938, 5.017, 11.2], [5.663, 5.964, 8.322], [4.306, 8.141, 6.157], [8.296, 1.01, 5.993], [5.652, 7.768, 11.576], [9.059, 1.52, 11.678], [8.242, 5.737, 7.317], [5.286, 4.387, 8.256], [1.944, 4.904, 15.289], [10.488, 8.053, 6.271], [6.395, 3.799, 7.246], [2.713, 2.724, 9.263], [2.153, 3.563, 5.537], [5.887, 3.831, 9.709], [1.229, 9.894, 9.215], [4.788, 3.937, 12.681], [8.825, 5.439, 5.83], [1.267, 8.253, 8.947], [3.838, 4.085, 7.594], [4.751, 1.223, 9.999], [4.969, 7.658, 14.262], [0.274, 1.742, 5.826], [8.181, 2.484, 10.676], [4.175, 1.595, 16.457], [6.728, 1.001, 6.324], [0.624, 3.317, 6.071], [3.86, 0.62, 15.163], [7.482, 7.23, 9.604], [9.711, 0.197, 10.82], [6.477, 1.127, 7.951], [5.685, 0.252, 9.085], [4.584, 3.448, 14.173], [6.587, 9.823, 10.052], [4.619, 5.568, 12.55], [6.797, 8.0, 7.341], [1.186, 3.388, 9.164], [1.538, 8.068, 5.753], [9.853, 0.628, 8.021], [2.889, 5.972, 6.081], [6.051, 10.086, 5.9], [5.58, 6.894, 12.974], [0.374, 2.091, 9.73], [4.785, 4.361, 5.177], [2.435, 1.092, 11.377], [1.101, 4.563, 10.243], [3.432, 1.999, 10.509], [0.101, 0.532, 9.431], [9.567, 6.902, 5.533], [10.342, 2.04, 12.547], [6.895, 8.338, 10.659], [8.4, 5.607, 12.685], [9.976, 4.324, 5.501], [4.895, 9.647, 8.221], [7.15, 6.618, 8.134], [6.222, 2.207, 5.34], [8.944, 4.459, 13.639], [1.099, 7.614, 10.403], [7.487, 4.775, 5.068], [0.604, 3.731, 7.625], [3.409, 4.463, 6.06], [5.507, 8.925, 6.903], [6.265, 3.812, 5.626], [7.078, 3.68, 10.857], [5.18, 0.377, 14.249], [0.049, 7.833, 7.922], [8.033, 0.967, 12.774], [2.859, 7.511, 6.521], [9.655, 6.702, 12.549], [9.984, 9.557, 5.922], [3.511, 9.623, 15.707], [9.77, 0.587, 6.414], [8.855, 3.531, 21.918], [1.862, 8.782, 21.925], [7.106, 10.195, 22.404], [3.606, 1.136, 23.932], [10.476, 4.772, 20.214], [5.239, 3.499, 16.048], [1.848, 3.615, 19.859], [5.357, 2.283, 23.506], [9.254, 6.772, 16.799], [0.283, 7.564, 19.213], [3.611, 8.827, 23.884], [10.444, 0.761, 18.236], [3.281, 2.303, 19.362], [1.859, 6.06, 22.116], [7.108, 6.386, 23.928], [3.036, 7.361, 19.33], [7.107, 4.945, 22.402], [1.858, 3.532, 21.921], [6.903, 2.289, 15.446], [5.36, 3.529, 21.92], [3.607, 10.195, 22.407], [3.253, 7.296, 16.588], [8.857, 8.78, 21.922], [7.348, 6.166, 17.47], [0.109, 6.386, 23.93], [5.356, 0.808, 22.118], [7.108, 1.137, 23.928], [8.452, 1.668, 18.802], [10.47, 5.838, 18.182], [3.673, 4.7, 20.271], [8.856, 2.283, 23.503], [3.609, 3.578, 23.878], [5.261, 9.737, 17.761], [1.86, 7.531, 23.508], [1.858, 0.81, 22.117], [0.107, 1.138, 23.93], [3.609, 6.384, 23.928], [3.51, 10.094, 20.236], [8.139, 6.875, 19.221], [0.338, 2.332, 19.449], [0.108, 10.197, 22.406], [3.608, 4.945, 22.402], [8.985, 8.516, 19.874], [9.075, 9.614, 18.09], [5.2, 3.338, 19.801], [5.058, 8.217, 16.324], [5.677, 1.523, 19.004], [1.802, 4.989, 18.431], [10.204, 1.592, 16.542], [5.358, 7.532, 23.504], [1.858, 2.283, 23.506], [0.107, 8.828, 23.881], [3.81, 0.535, 18.497], [1.853, 10.348, 18.248], [1.69, 3.88, 14.013], [8.858, 0.807, 22.116], [1.89, 8.846, 19.796], [5.356, 8.78, 21.919], [7.075, 0.194, 18.362], [7.072, 7.74, 16.178], [5.358, 6.057, 22.113], [5.027, 4.205, 18.028], [7.105, 8.828, 23.878], [0.608, 4.932, 16.241], [7.108, 3.579, 23.88], [7.059, 4.156, 20.155], [0.105, 3.579, 23.877], [0.107, 4.947, 22.403], [8.858, 7.532, 23.507], [8.858, 6.059, 22.116], [0.075, 9.949, 20.286], [8.9, 3.392, 19.762], [8.913, 4.495, 18.048], [7.076, 6.346, 13.299], [3.642, 5.93, 18.106], [7.121, 0.595, 14.497], [6.205, 3.363, 12.188], [1.77, 2.16, 12.957], [3.619, 3.197, 11.739], [2.53, 1.047, 14.358], [8.863, 9.359, 14.22], [3.322, 4.641, 16.153], [1.218, 8.542, 13.179], [6.828, 4.74, 16.151], [9.091, 3.539, 15.679], [9.783, 8.789, 12.549], [0.475, 8.724, 16.038], [8.103, 8.62, 11.644], [2.022, 8.26, 15.034], [8.939, 8.717, 16.15], [1.984, 6.311, 14.438], [1.445, 6.057, 11.963], [7.483, 10.303, 16.321], [5.466, 6.853, 17.835], [7.356, 9.799, 20.107]]}, "structure_after_r2SCAN": {"cell_angstrom": [10.5, 10.5, 29.0], "elements": "O O O O O O Si O Si Si Si O O O O O Si Si Si O O O O O O Si Si Si O O O Si O O O O Si O O O O Si O O O O Si Si O O Si Si O O Si O O O O O Si Si Si Si O O O Si O O O Si O O Hf O O Hf Hf Hf O O O Hf O O O O Hf O O O Hf O O Hf O O O O Hf O Hf O O Hf O O O O O O Hf Hf Hf O Hf Hf O O O Hf Hf O Hf O O O Hf O Hf O O O O O O O O Hf Hf O O Hf O O Zr Zr O Zr O O O O O O Pr Zr O O Zr Zr O Pr O O O", "tags": "01000110010010111010110110011101111010000110111101110000110000011010101022221112112112212212212122211122122221112211111112221112121121212122221111111111111111111111111", "positions_angstrom": [[2.609, 7.785, 8.105], [7.98, 4.813, 10.889], [5.663, 5.964, 8.322], [4.306, 8.141, 6.157], [8.296, 1.01, 5.993], [5.595, 7.588, 11.355], [9.039, 1.348, 11.572], [8.242, 5.737, 7.317], [5.286, 4.387, 8.256], [1.923, 4.506, 15.026], [10.488, 8.053, 6.271], [6.395, 3.799, 7.246], [2.693, 2.48, 9.055], [2.153, 3.563, 5.537], [5.826, 3.719, 9.648], [1.295, 9.895, 9.108], [4.78, 3.694, 12.459], [8.825, 5.439, 5.83], [1.263, 8.253, 8.939], [3.838, 4.085, 7.594], [4.825, 1.136, 9.993], [4.971, 7.359, 13.999], [0.274, 1.742, 5.826], [8.158, 2.254, 10.517], [4.184, 1.146, 16.14], [6.728, 1.001, 6.324], [0.624, 3.317, 6.071], [3.843, 0.214, 14.83], [7.582, 7.208, 9.574], [9.738, 0.035, 10.72], [6.477, 1.127, 7.951], [5.748, 0.2, 9.071], [4.539, 3.095, 13.904], [6.663, 9.756, 9.998], [4.596, 5.324, 12.327], [6.797, 8.0, 7.341], [1.236, 3.291, 9.101], [1.538, 8.068, 5.753], [9.853, 0.628, 8.021], [2.889, 5.972, 6.081], [6.051, 10.086, 5.9], [5.582, 6.638, 12.705], [0.372, 2.055, 9.75], [4.785, 4.361, 5.177], [2.435, 0.867, 11.168], [1.298, 4.475, 10.155], [3.422, 1.822, 10.334], [0.15, 0.494, 9.389], [9.567, 6.902, 5.533], [10.31, 1.842, 12.47], [6.903, 8.266, 10.621], [8.431, 5.381, 12.378], [9.976, 4.324, 5.501], [4.895, 9.647, 8.221], [7.15, 6.618, 8.134], [6.222, 2.207, 5.34], [8.962, 4.223, 13.309], [0.983, 7.683, 10.415], [7.487, 4.775, 5.068], [0.604, 3.731, 7.625], [3.409, 4.463, 6.06], [5.507, 8.925, 6.903], [6.265, 3.812, 5.626], [7.086, 3.482, 10.693], [5.107, 0.046, 13.837], [0.049, 7.833, 7.922], [8.004, 0.816, 12.649], [2.859, 7.511, 6.521], [9.676, 6.47, 12.203], [9.984, 9.557, 5.922], [3.535, 9.235, 15.428], [9.77, 0.587, 6.414], [8.808, 2.854, 21.508], [1.815, 8.105, 21.515], [7.058, 9.518, 21.993], [3.558, 0.459, 23.522], [10.415, 4.132, 19.82], [5.261, 2.995, 15.736], [1.793, 3.049, 19.426], [5.31, 1.606, 23.096], [9.218, 6.155, 16.345], [0.281, 6.991, 18.791], [3.564, 8.15, 23.473], [10.384, 0.158, 17.749], [3.256, 1.773, 18.921], [1.811, 5.383, 21.705], [7.061, 5.709, 23.517], [3.04, 6.785, 19.08], [7.06, 4.268, 21.992], [1.811, 2.855, 21.511], [6.877, 1.702, 15.278], [5.313, 2.852, 21.509], [3.559, 9.518, 21.996], [3.249, 6.907, 16.374], [8.81, 8.103, 21.511], [7.301, 5.55, 17.094], [0.061, 5.709, 23.52], [5.308, 0.131, 21.708], [7.06, 0.46, 23.518], [8.436, 1.025, 18.442], [10.371, 5.268, 17.804], [3.637, 4.108, 19.864], [8.809, 1.606, 23.093], [3.561, 2.9, 23.467], [5.202, 9.17, 17.52], [1.812, 6.854, 23.097], [1.81, 0.132, 21.707], [0.059, 0.46, 23.52], [3.562, 5.707, 23.518], [3.454, 9.527, 19.845], [8.279, 6.196, 18.789], [0.331, 1.758, 18.91], [0.06, 9.52, 21.996], [3.56, 4.268, 21.991], [8.976, 7.915, 19.464], [8.957, 9.028, 17.695], [5.178, 2.762, 19.406], [5.087, 7.742, 16.063], [5.656, 0.961, 18.654], [1.75, 4.51, 18.091], [10.069, 1.008, 16.091], [5.311, 6.855, 23.093], [1.81, 1.606, 23.095], [0.059, 8.151, 23.471], [3.743, -0.01, 18.123], [1.823, 9.792, 17.849], [1.784, 3.678, 13.602], [8.81, 0.13, 21.705], [1.853, 8.271, 19.392], [5.308, 8.103, 21.508], [7.018, -0.402, 18.028], [7.036, 7.111, 15.826], [5.311, 5.38, 21.703], [5.121, 3.722, 17.669], [7.058, 8.151, 23.468], [0.56, 4.306, 15.896], [7.06, 2.902, 23.469], [7.041, 3.563, 19.779], [0.057, 2.902, 23.466], [0.06, 4.27, 21.993], [8.811, 6.855, 23.096], [8.811, 5.382, 21.705], [0.02, 9.329, 19.88], [8.866, 2.767, 19.338], [8.844, 3.845, 17.613], [7.096, 6.116, 12.967], [3.635, 5.413, 17.818], [7.056, 0.076, 14.205], [6.255, 3.204, 12.051], [1.77, 1.878, 12.754], [3.614, 3.006, 11.506], [2.468, 0.704, 14.136], [9.027, 9.026, 13.967], [3.292, 4.232, 15.881], [1.208, 8.213, 13.096], [6.854, 4.212, 15.673], [9.022, 3.036, 15.251], [9.895, 8.529, 12.197], [0.4, 8.302, 15.977], [7.984, 8.548, 11.735], [1.959, 7.919, 14.972], [8.864, 8.139, 15.764], [1.879, 5.991, 14.322], [1.5, 5.899, 11.917], [7.256, 9.602, 15.955], [5.471, 6.317, 17.524], [7.301, 9.146, 19.73]]}, "notes_on_the_results": {"known_limit": "Where our DFT code holds a lanthanide's 4f shell in the core, it uses pslibrary's PAW files with an added f projector. That projector was set by agreement with VASP, so a repeat in VASP isn't wholly independent. "}, "run_times": ["melt and quench of 2 cells with the learned potential PET-MAD, 64 runs (167 atoms): 2,138 to 7,939 s each on 4 vCPUs (AMD EPYC, Intel Xeon).", "r²SCAN relaxation in our DFT code, 128 runs (167 atoms): 136 to 1,283 s each on 16 vCPUs (AMD EPYC, Intel Xeon).", "HSE06 single point in our DFT code, 4 runs (167 atoms): 531 to 1,352 s each on 16 vCPUs (AMD EPYC, Intel Xeon)."]}